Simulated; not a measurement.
{"formula": "MgCd2Te3", "space_group": "Cc", "property": "point defect", "of": {"defect": "Pm on Cd's site", "site": ["Cd", "4a", 0.0007, 0.2493, 0.5018]}, "method": {"name": "HSE06 supercell at one k-point, with the atoms held where r²SCAN+rVV10 left them after a search in PBEsol, and corrected for its size, with the 4f electrons of Pm held in the core, as many as Pm³⁺ has", "program": "VASP 6.6.1, with our DFT code for the band gap and the permittivities, and pydefect 0.10.1 for the correction", "known_error": "This sort of defect wasn't checked systematically, but donors' levels deeper than 0.1 eV were 0.3 eV from measured ones on average, and anion vacancies' 0.5 eV; any level at which the 4f shell of Pm gains or loses an electron is missing, and so is any charge that needs one."}, "notes": ["Charges from +1 to −1 were calculated, in a supercell of 48 atoms whose images lie 12.1 Å apart. There, at one mean-value k-point, away from Γ, VASP relaxed 13 defect structures with PBEsol, and then, with r²SCAN+rVV10, the best at each charge that the defect held. A relaxation stops, often at its first step in the second functional, once it is predicted to gain under 4 meV more in the first or 8 meV in the second, and that gain is counted. One that runs out of steps may have up to 50 meV left. The size correction (after Kumagai and Oba) uses a static permittivity of 9.1 to 9.2 by axis. Of two sites it is on the one that is lowest at a charge of +1, by 0.00 eV in PBEsol. Its other charges were started only there, and on another site its levels may differ.", "The 4f electrons of Pm are held in the core, so any band edge, level or trapping that they would bring is left out.", "Only the nearest neighbours are listed, so longer bonds may be left out.", "A shallow level's depth isn't the hybrid's own, since the model takes its mass and permittivity from the study in r²SCAN.", "The remaining notes are on the crystal's structure and ground state.", "The gap in r²SCAN+rVV10 is typically 20 to 30% too narrow, by our tests.", "With spin–orbit coupling a gap in r²SCAN+rVV10 is usually too narrow, so it needn't be nearer the real one than the gap without."], "values": {"host_band_gap_eV": 2.15, "stable_charges": [1, 0], "transition_levels": [{"charges": "+1/0", "above_valence_band_eV": 2.12, "below_conduction_band_eV": 0.02, "kind": "shallow donor"}]}, "structure": {"cell": {"a": 7.946, "b": 13.766, "c": 7.953, "beta": 109.47}, "sites": [["Mg", "4a", 0, 0.0829, 0], ["Cd", "4a", 0.0007, 0.2493, 0.5018], ["Cd", "4a", 0.0013, 0.4166, 0.0012], ["Te", "4a", 0.3715, 0.0836, 0.1244], ["Te", "4a", 0.3776, 0.2522, 0.6251], ["Te", "4a", 0.3784, 0.4189, 0.1291]], "relaxed_in": "r²SCAN+rVV10", "starting_structure": "a calculated one from the Alexandria database"}, "ground_state": {"method": "r²SCAN+rVV10", "program": "our DFT code", "energy_above_hull_meV_per_atom": 2, "magnetic_order": "none"}, "notes_on_the_results": {"notes": ["VASP then ran HSE06 on three of the defect's structures and on the perfect cell, with the atoms held. Those are the states that were stable in r²SCAN or might become so, and the hybrid hasn't tested any other charge. The valence-band top is the perfect cell's highest level, moved by r²SCAN's step from its k-point to the true top, and the gap of 2.1 eV is HSE06's by our DFT code. These values leave out spin–orbit coupling, which narrows the ground state's gap by 0.26 eV.", "As the Fermi level rises through the gap, the defect's charge goes from +1 to 0. (+1/0) is shallow: no deeper state of its electron was found, and a hydrogen-like model with a calculated band mass of 0.15 free-electron masses binds it by roughly 0.024 eV. No negative state was found to be stable in the gap (though the crossing (+1/−1) lies only 0.13 eV inside the conduction band).", "Counting from the valence-band top, the study from r²SCAN+rVV10's energies, in the same gap, has (+1/0) shallow, about 0.024 eV from the conduction-band bottom by a hydrogen-like model.", "At a charge of +1, it has 4 Te at 3.00 Å, where Cd had 4 Te at 2.82 Å."]}, "run_times": {"this_property": ["Our DFT code, r²SCAN single point, 2 runs (12 atoms): 16 s (3×3×3 k-mesh) and 43 s (96 k-points) on 4 vCPUs (Intel Xeon 6975P-C).", "Our DFT code, r²SCAN single point with band energies, 3 runs (12 atoms): from 18 s (3×3×3 k-mesh, bands at 5 k-points) to 40 s (3×3×3 k-mesh, bands at 80 k-points) on 4 vCPUs, summing to 88 s.", "Our DFT code, HSE06 single point (12 atoms, 3×3×3 k-mesh): 2.4 min on 16 vCPUs (AMD EPYC).", "Our DFT code, r²SCAN DFPT Γ-point phonons, permittivity and Born charges with their ground state (12 atoms, 36 k-points, 180-point k-mesh for the density and further k-points of its own for the field's response): 11 s on one H100 GPU.", "pydefect, finite-size charge corrections, 20 runs: 2 to 4 s each on 4 vCPUs (AMD EPYC), summing to 56 s.", "Its runs, timed or not, include those on the perfect crystal, and the semilocal search for the defect's structures."]}}